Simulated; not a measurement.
{"formula": "CsPu2F8", "space_group": "C2/m", "property": "magnetic ground state among collinear orders", "method": {"name": "r²SCAN", "program": "dft", "known_error": "On compounds of Ce, Yb and the actinides in our tests, it told rightly whether a magnet has a net moment or is an antiferromagnet in 29 of 41, and gave moments to 30 of 43 that have no magnetic order."}, "notes": ["The moments are spins alone, and a site's is that within a sphere whose radius is about 0.4 of its atom's shortest bond.", "The values with spin–orbit coupling rest on a further run, with no atom moved and the spins started along c. All the others leave it out. A small change in an actinide's spin doesn't show that the coupling matters little.", "A partly filled 5f shell has several states in r²SCAN, and a calculation can end in one that is up to 0.1 eV per atom above the lowest, with another gap and another ranking of the magnetic orders.", "The moments on plutonium are the spins alone, without the orbital moment, which opposes the spin and is usually as large or larger. The real moments on plutonium, and their order, may be quite different, or they may vanish.", "The fillings of the 5f orbitals in these states weren't compared, so some of the difference between them may not be a coupling of the spins.", "r²SCAN puts the filled 5f levels of plutonium too high and the empty ones too low, so the real gap may be much wider than r²SCAN's, as it was by 1.5 to 2 eV in our tests of three dioxides."], "caution": "Some of these results are doubtful; see the notes after them.", "values": {"magnetic_order": "antiferromagnetic", "kind_of_order_is_decided_in_this_method": true, "net_moment_μB_per_formula_unit": 0.0, "site_moments_μB": {"Pu": [4.01, -4.01]}, "with_spin_orbit": {"sizes_of_spin_moments_μB": {"Pu": 3.86}}, "without_it_on_the_same_k_points": {"sizes_of_spin_moments_μB": {"Pu": 4.01}}, "list_of_orders": [{"order": "spins opposed in none of the Pu–Pu pairs at 3.92 Å, half at 3.97 Å and half at 4.52 Å", "energy_meV_per_magnetic_atom": -65}, {"order": "the ground state's order (spins opposed in none of the Pu–Pu pairs at 3.92 Å, none at 3.97 Å and all at 4.52 Å)", "energy_meV_per_magnetic_atom": -64}, {"order": "spins opposed in none of the Pu–Pu pairs at 3.92 Å, half at 3.97 Å and none at 4.52 Å", "energy_meV_per_magnetic_atom": -58}, {"order": "spins opposed in all of the Pu–Pu pairs at 3.92 Å, half at 3.97 Å and none at 4.52 Å", "energy_meV_per_magnetic_atom": -56}, {"order": "parallel spins", "energy_meV_per_magnetic_atom": 0}]}, "structure": {"cell": {"a": 7.148, "b": 11.286, "c": 4.505, "beta": 96.04}, "sites": [["Cs", "2a", 0, 0, 0], ["Pu", "4h", 0, 0.3267, 0.5], ["F", "4g", 0, 0.2762, 0], ["F", "4i", 0.4054, 0, 0.2534], ["F", "8j", 0.1886, 0.1516, 0.5619]], "relaxed_in": "r²SCAN", "starting_structure": "a calculated one from the Alexandria database"}, "ground_state": {"method": "r²SCAN", "program": "dft", "energy_above_hull_meV_per_atom": 0}, "notes_on_the_results": {"notes": ["By their coarse meshes of k-points, the list's energies can be several meV off.", "Spins are parallel out to 3.97 Å, and opposed in all of the Pu–Pu pairs at 4.50 Å and in all at 5.72 Å. The spins form alternating (001) layers, 4.5 Å apart. The pairs that F bridges at over 140° are Pu–F–Pu at 4.50 Å (152°), all opposed.", "This is the lowest state found from 13 collinear starts. The list's distances and energies, per Pu, are from rougher runs with fewer k-points, on the structure relaxed from parallel spins. With the two compared states relaxed and with the full k-points, this state lies 80 meV per Pu below parallel spins. The order that is lowest in the list has no final run to set against this one, so the pattern of the opposed spins is in doubt. The list leaves out further states, from −51 up."]}}